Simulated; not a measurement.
{"formula": "InSiS3", "space_group": "C2/m", "property": "Seebeck coefficient against doping and temperature", "of": {"carriers": "electrons"}, "method": {"name": "Boltzmann equation at a constant relaxation time, on HSE06's bands with spin–orbit coupling", "program": "The DFT code and BoltzTraP2 26.3.1", "known_error": "In our only tests with gaps over 1 eV in r²SCAN, on three oxides and TiCoSb, whose gaps reach 2.2 eV, it fell short of all 14 measured coefficients, typically by a third. Our tests had bands that were fitted to HSE06's levels at fewer k-points. Our checks add no k-points between the lines that a note describes, so a value can occasionally be off by several times what they show, above all where many bands cross near an edge, as in a supercell."}, "notes": ["Each mass is that of one parabolic band with as many electrons and the same conductivity or Seebeck coefficient.", "While one sign of carrier conducts, the coefficient depends on how the relaxation time changes with energy, and not on its length. The second set of values has scattering in proportion to the density of states, which in doped crystals missed measurements by more, nearly always falling short, and sometimes had the wrong sign.", "Doping only moves the Fermi level in the static crystal's bands, which is crude at 10²¹ per cm³. Phonon drag and polarons are left out, and whether the crystal can be so doped or so heated isn't calculated.", "The remaining notes are on the crystal's structure and ground state.", "The gap in r²SCAN+rVV10 is typically 20 to 30% too narrow, by our tests."], "caution": "Some of these results are doubtful; see the notes after them.", "values": {"net_doping_per_cm3": [1e+18, 1e+19, 1e+20, 1e+21], "seebeck_coefficient_microvolt_per_K": {"300 K": [-503, -306, -129, -62], "600 K": [-620, -423, -238, -114], "900 K": [-704, -506, -314, -155]}, "seebeck_coefficient_with_scattering_by_density_of_states_microvolt_per_K": {"300 K": [-460, -264, -79, 20], "600 K": [-538, -340, -147, -8], "900 K": [-604, -406, -212, -61]}, "seebeck_coefficient_by_axis_microvolt_per_K": {"best conducting": {"300 K": [-503, -306, -123, -46], "600 K": [-606, -408, -221, -102], "900 K": [-690, -492, -300, -150]}, "second": {"300 K": [-513, -318, -155, -92], "600 K": [-671, -474, -290, -139], "900 K": [-742, -544, -349, -166]}, "third": {"300 K": [-475, -280, -137, -69], "600 K": [-639, -443, -266, -126], "900 K": [-720, -523, -330, -155]}}, "conductivity_over_relaxation_time_1e18_per_ohm_m_s": {"300 K": [0.058, 0.57, 5.3, 30], "600 K": [0.044, 0.43, 4.0, 27], "900 K": [0.032, 0.32, 3.1, 24]}, "conductivity_over_relaxation_time_by_axis_1e18_per_ohm_m_s": {"best conducting": {"300 K": [0.14, 1.4, 13, 57], "600 K": [0.1, 0.99, 9.0, 51], "900 K": [0.068, 0.68, 6.4, 46]}, "second": {"300 K": [0.025, 0.25, 2.4, 28], "600 K": [0.025, 0.25, 2.5, 24], "900 K": [0.023, 0.23, 2.3, 21]}, "third": {"300 K": [0.0088, 0.084, 0.63, 5.9], "600 K": [0.0064, 0.064, 0.6, 5.1], "900 K": [0.0052, 0.052, 0.51, 4.4]}}, "fermi_level_above_the_conduction_band_bottom_eV": {"300 K": [-0.09, -0.03, 0.06, 0.21], "600 K": [-0.24, -0.12, 0.01, 0.18], "900 K": [-0.44, -0.26, -0.07, 0.14]}, "conductivity_mass_in_electron_masses": {"300 K": [0.49, 0.49, 0.53, 0.94], "600 K": [0.65, 0.65, 0.7, 1.1], "900 K": [0.88, 0.88, 0.92, 1.2]}, "seebeck_mass_in_electron_masses": {"300 K": [1.1, 1.1, 1.1, 2.1], "600 K": [1.3, 1.3, 1.4, 2.1], "900 K": [1.7, 1.7, 1.8, 2.1]}, "highest_power_factor_over_relaxation_time_1e10_W_per_m_K2_s": {"300 K": 12, "600 K": 35, "900 K": 57}, "doping_at_that_power_factor_per_cm3": {"300 K": 1e+21, "600 K": 1e+21, "900 K": 1e+21}, "seebeck_coefficient_at_that_power_factor_microvolt_per_K": {"300 K": -62, "600 K": -114, "900 K": -155}, "with_a_coefficient_of_at_least_100_microvolt_per_K": {"highest_power_factor_over_relaxation_time_1e10_W_per_m_K2_s": {"300 K": 8.9}, "doping_at_that_power_factor_per_cm3": {"300 K": 8e+19}, "seebeck_coefficient_at_that_power_factor_microvolt_per_K": {"300 K": -144}}, "gap_of_these_bands_eV": 2.29}, "structure": {"cell": {"a": 11.987, "b": 3.532, "c": 10.344, "beta": 91.49}, "sites": [["In", "4i", 0.0937, 0, 0.082], ["Si", "4i", 0.3942, 0, 0.2956], ["S", "4i", 0.1464, 0, 0.5897], ["S", "4i", 0.3091, 0, 0.1141], ["S", "4i", 0.4303, 0, 0.7359]], "relaxed_in": "r²SCAN+rVV10", "starting_structure": "a calculated one from the Alexandria database"}, "ground_state": {"method": "r²SCAN+rVV10", "program": "dft", "energy_above_hull_meV_per_atom": 61, "magnetic_order": "none"}, "notes_on_the_results": {"notes": ["HSE06's levels were calculated at every k-point. A rough fit to them, from r²SCAN's bands, served only to choose the first of those k-points.", "The bands have a gap of 2.29 eV, against a gap of 1.86 eV in r²SCAN with spin–orbit coupling.", "Within 0.3 eV of their bottom, the conduction bands have minima at a point near k = (0.93, 0, 0.28) (2 valleys), at a point near k = (1, 0.31, −0.5) (2 valleys, 0.11 eV higher), at the zone-boundary point k = (1, 0, −0.5) (one valley, 0.16 eV higher) and at the zone-boundary point k = (1, 0, 0) (one valley, 0.16 eV higher). Here k is in the reciprocal axes of the conventional cell. Valleys with a barrier of under 15 meV between them count as one. Where two bands cross, the interpolation can make the crossing look like a valley.", "The sums count the calculated bands' states within 1.2 eV of the band edges, with BoltzTraP2's limit on the Fermi function's argument (fd._FD_XMAX) set to 60. For the second set, our script finds the mean squared velocity at each energy in bins of 0.005 meV, on up to eight randomly shifted k-meshes.", "BoltzTraP2 interpolated the bands from 1,777 k-points that symmetry leaves distinct, and misses further points near the edges by about 1 meV. The crystal's lattice planes lie up to 10.3 Å apart, so each k-point near a band edge was put on a line of 16 across the zone, at right angles to those planes. As a check, the sums were repeated with lines of half as many, and with a Fourier series that is smoother from one line to the next, each time with other random shifts. That changes the given tables of Seebeck coefficients and conductivities by 1% or less, with a coefficient's size taken as at least 86 μV/K and at most 500.", "The values without an axis are for grains of all orientations side by side. In so low a symmetry the axes are the conductivity's principal ones, which are found anew at each doping and temperature. It can conduct under 5% as well along the third as it does at best, so the coefficient there is of little use.", "The highest power factor is sought among the dopings of 10¹⁷ to 10²¹ per cm³ that give the coefficient the carriers' own sign, and leave the Fermi level within 0.5 eV of the gap. At 300, 600 and 900 K it is still rising at one of those limits. At 300 K its coefficient is under 100 μV/K in size, so the carriers' own conduction of heat would leave a poor thermoelectric.", "The remaining notes are on the crystal's structure and ground state.", "The crystal lies 61 meV per atom above another structure of this formula, one built by analogy with a form of InSiTe₃, in space group P-31m."]}, "run_times": {"this_property": ["r²SCAN single point, 2 runs (10 atoms): 8 s (60 k-points) and 14 s (192 k-points) on 4 vCPUs (AMD EPYC).", "r²SCAN single point with band energies (10 atoms, 60 k-points, bands at 105 k-points): 8 s on 16 vCPUs (AMD EPYC).", "r²SCAN single point with band energies, 2 runs (10 atoms, 60 k-points): 9 s (bands at 44 k-points) and 11 s (bands at 33 k-points) on 4 vCPUs (AMD EPYC).", "r²SCAN+SOC single point with band energies, 7 runs (10 atoms, 60 k-points): from 5 s (bands at 11 k-points) to 42 s (bands at 62 k-points) on 16 vCPUs, summing to 2.0 min.", "Gaussian-process model of a hybrid's correction to the bands, 4 runs: 2 to 3 s each on 4 vCPUs (Intel Xeon), summing to 10 s.", "HSE06+SOC single point with band energies, 3 runs (10 atoms, 24 k-points, light settings): from 42 s (bands at 20 k-points) to 2.4 min (bands at 26 k-points) on 16 vCPUs, summing to 4.6 min.", "HSE06+SOC single point with band energies, 8 runs (10 atoms, 24 k-points, light settings): from 8.5 min (bands at 182 k-points) to 24 min (bands at 255 k-points) on 16 vCPUs (Intel Xeon), summing to 2.0 h.", "BoltzTraP2, band interpolation and Boltzmann transport, 3 runs (10 atoms, 8 bands): from 17 s (898 irreducible k-points) to 42 s (1,777 irreducible k-points) on 4 vCPUs (AMD EPYC), summing to 97 s.", "BoltzTraP2, band interpolation and search for valleys (10 atoms, 8 bands, 482 irreducible k-points): 6 s on 4 vCPUs (AMD EPYC).", "Together these used 34 vCPU-hours."]}}